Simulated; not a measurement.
{"formula": "YCu2ScO2Se2", "space_group": "P4mm", "property": "Seebeck coefficient against doping and temperature", "of": {"carriers": "holes"}, "method": {"name": "Boltzmann equation at a constant relaxation time, on r²SCAN's bands with spin–orbit coupling", "program": "The DFT code and BoltzTraP2 26.3.1", "known_error": "In our only tests with gaps over 1 eV in r²SCAN, on three oxides and TiCoSb, whose gaps reach 2.2 eV, it fell short of all 14 measured coefficients, typically by a third. Our checks add no k-points between the lines that a note describes, so a value can occasionally be off by several times what they show, above all where many bands cross near an edge, as in a supercell."}, "notes": ["Each mass is that of one parabolic band with as many holes and the same conductivity or Seebeck coefficient.", "The values without an axis are for grains of all orientations side by side.", "While one sign of carrier conducts, the coefficient depends on how the relaxation time changes with energy, and not on its length. The second set of values has scattering in proportion to the density of states, which in doped crystals missed measurements by more, nearly always falling short, and sometimes had the wrong sign.", "Doping only moves the Fermi level in the static crystal's bands, which is crude at 10²¹ per cm³. Phonon drag and polarons are left out, and whether the crystal can be so doped or so heated isn't calculated.", "The remaining notes are on the crystal's structure and ground state.", "r²SCAN puts Cu's and Ag's filled d levels too high, so such a compound's gap is typically 0.6 to 1.1 eV too narrow, and can close."], "caution": "Some of these results are doubtful; see the notes after them.", "values": {"net_doping_per_cm3": [1e+18, 1e+19, 1e+20, 1e+21], "seebeck_coefficient_microvolt_per_K": {"300 K": [589, 395, 224, 94], "600 K": [720, 522, 328, 152], "900 K": [757, 571, 374, 183]}, "seebeck_coefficient_with_scattering_by_density_of_states_microvolt_per_K": {"300 K": [447, 255, 104, 36], "600 K": [603, 406, 221, 95], "900 K": [665, 492, 300, 141]}, "seebeck_coefficient_by_axis_microvolt_per_K": {"a": {"300 K": [592, 398, 229, 99], "600 K": [726, 528, 334, 156], "900 K": [767, 575, 378, 185]}, "c": {"300 K": [561, 366, 188, 23], "600 K": [652, 454, 259, 72], "900 K": [598, 510, 314, 134]}}, "conductivity_over_relaxation_time_1e18_per_ohm_m_s": {"300 K": [0.029, 0.29, 2.8, 23], "600 K": [0.024, 0.24, 2.3, 21], "900 K": [0.02, 0.2, 2.0, 18]}, "conductivity_over_relaxation_time_by_axis_1e18_per_ohm_m_s": {"a": {"300 K": [0.039, 0.39, 3.7, 33], "600 K": [0.033, 0.33, 3.2, 30], "900 K": [0.029, 0.29, 2.8, 26]}, "c": {"300 K": [0.01, 0.099, 0.9, 4.4], "600 K": [0.0054, 0.054, 0.51, 3.0], "900 K": [0.0036, 0.034, 0.32, 2.3]}}, "undoped_seebeck_coefficient_microvolt_per_K": {"600 K": 110, "900 K": 27}, "undoped_seebeck_coefficient_with_scattering_by_density_of_states_microvolt_per_K": {"600 K": -239, "900 K": -335}, "undoped_seebeck_coefficient_by_axis_microvolt_per_K": {"a": {"600 K": 645, "900 K": 382}, "c": {"600 K": -971, "900 K": -734}}, "undoped_conductivity_over_relaxation_time_1e18_per_ohm_m_s": {"600 K": 2.4e-05, "900 K": 0.0032}, "undoped_conductivity_over_relaxation_time_by_axis_1e18_per_ohm_m_s": {"a": {"600 K": 2.4e-05, "900 K": 0.0033}, "c": {"600 K": 2.4e-05, "900 K": 0.0031}}, "undoped_carriers_of_each_sign_per_cm3": {"600 K": 530000000000000.0, "900 K": 7.9e+16}, "fermi_level_below_the_valence_band_top_eV": {"300 K": [-0.09, -0.03, 0.04, 0.14], "600 K": [-0.28, -0.16, -0.03, 0.12], "900 K": [-0.48, -0.31, -0.12, 0.08]}, "conductivity_mass_in_electron_masses": {"300 K": [0.96, 0.97, 1.0, 1.2], "600 K": [1.2, 1.2, 1.2, 1.4], "900 K": [1.4, 1.4, 1.4, 1.5]}, "seebeck_mass_in_electron_masses": {"300 K": [2.1, 2.2, 2.5, 3.3], "600 K": [2.9, 2.9, 3.0, 3.1], "900 K": [2.8, 2.8, 2.8, 2.8]}, "highest_power_factor_over_relaxation_time_1e10_W_per_m_K2_s": {"300 K": 21, "600 K": 48, "900 K": 61}, "doping_at_that_power_factor_per_cm3": {"300 K": 7e+20, "600 K": 9e+20, "900 K": 1e+21}, "seebeck_coefficient_at_that_power_factor_microvolt_per_K": {"300 K": 110, "600 K": 158, "900 K": 183}, "gap_of_these_bands_eV": 1.33}, "structure": {"cell": {"a": 3.777, "c": 8.738}, "sites": [["Y", "1a", 0, 0, 0], ["Cu", "2c", 0.5, 0, 0.3764], ["Sc", "1b", 0.5, 0.5, 0.7583], ["O", "2c", 0.5, 0, 0.8634], ["Se", "1a", 0, 0, 0.5595], ["Se", "1b", 0.5, 0.5, 0.1841]], "relaxed_in": "r²SCAN", "starting_structure": "a calculated one from the Open Quantum Materials Database"}, "ground_state": {"method": "r²SCAN", "program": "dft", "energy_above_hull_meV_per_atom": 52, "magnetic_order": "none"}, "notes_on_the_results": {"notes": ["The undoped crystal's own electrons and holes change the coefficient by 10 μV/K or more up to 10¹⁸ per cm³ at 900 K, and the second set's often at heavier doping and lower temperature too. Those values hang on the gap, and on giving electrons and holes the same relaxation time. r²SCAN usually makes a gap too narrow. HSE06 gives these bands a gap of 2.10 eV.", "The bands have a gap of 1.33 eV, against a gap of 1.39 eV without spin–orbit coupling.", "Within 0.3 eV of their top, the valence bands have maxima at Γ (one valley) and at Γ (one valley, 0.10 eV lower).", "The sums count the calculated bands' states within 1.2 eV of the band edges, with BoltzTraP2's limit on the Fermi function's argument (fd._FD_XMAX) set to 60. For the second set, our script finds the mean squared velocity at each energy in bins of 0.005 meV, on up to eight randomly shifted k-meshes.", "BoltzTraP2 interpolated the bands from 666 k-points that symmetry leaves distinct, and misses further points near the edges by about 1 meV. The crystal's lattice planes lie up to 8.7 Å apart, so each k-point near a band edge was put on a line of 12 across the zone, at right angles to those planes. As a check, the sums were repeated with lines of half as many, and with a Fourier series that is smoother from one line to the next, each time with other random shifts. That changes the given tables of Seebeck coefficients and conductivities by 1% or less, with a coefficient's size taken as at least 86 μV/K and at most 500.", "The undoped values hang on the gap, and the coefficient above all on the assumption that electrons and holes have the same relaxation time. At 600 and 900 K the two sets disagree even in its sign, so the bands alone don't settle it. At 600 and 900 K they hold only for a perfect crystal, since a real one's defects can outnumber so few carriers. At 300 K so few carriers cross the gap that they aren't given.", "The highest power factor is sought among the dopings of 10¹⁷ to 10²¹ per cm³ that give the coefficient the carriers' own sign, and leave the Fermi level within 0.5 eV of the gap. At 900 K it is still rising at one of those limits."]}, "run_times": {"this_property": ["r²SCAN+SOC single point with band energies, 3 runs (8 atoms, 72 k-points): from 8 s (bands at 40 k-points) to 22 s (bands at 129 k-points) on 16 vCPUs (AMD EPYC), summing to 49 s.", "r²SCAN+SOC single point with band energies, 2 runs (8 atoms, 72 k-points, bands at 206 k-points): 2.6 to 3.5 min each on 4 vCPUs (Intel Xeon).", "BoltzTraP2, band interpolation and Boltzmann transport, 3 runs (8 atoms, 18 bands): from 22 s (666 irreducible k-points) to 24 s (522 irreducible k-points) on 4 vCPUs (AMD EPYC), summing to 70 s.", "BoltzTraP2, band interpolation and search for valleys (8 atoms, 18 bands, 260 irreducible k-points): 3 s on 4 vCPUs (AMD EPYC).", "Together these used 42 vCPU-minutes."]}}